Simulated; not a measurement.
{"formula": "Y3Ir3Zn", "space_group": "Cmcm", "property": "optical response and colour of a metal", "method": {"name": "r²SCAN", "program": "dft", "known_error": "In our tests on 21 metals, its reflectance near 633 nm missed the measured one by 4 percentage points in the median, but by 19 to 28 in copper, TiN and AuAl₂, and in an earlier test by 38 in VN."}, "notes": ["The spectrum is that of independent particles, without local fields or spin–orbit coupling. The free electrons' damping isn't calculated, but taken as 0.1 eV. The transitions between bands are smeared by 0.1 eV, and their lifetimes, which would smooth peaks and dips, are left out.", "A reflectance is a flat surface's at normal incidence, and the colour is that of its mirror reflection in daylight. They and ε are means over polarisations. The film is free-standing and has that mean ε, and the sunlight is AM1.5G. The sphere is far smaller than the wavelength, and a value for a range is a mean over photon energy.", "The lowest plasmon is taken as the first energy at which ε₁ rises through zero with an ε₂ under 2, or under 5 if that zero is sharp. The strongest peak of energy loss can lie far higher. Over 8 eV ε₁ often grazes zero, so the plasmon can be many eV wide, and another zero could have counted. Its energy hasn't been tested against measurement."], "values": {"unscreened_plasma_energy_of_free_electrons_eV": 2.85, "least_unscreened_plasma_energy_over_polarisations_eV": 2.33, "polarisation_of_plasmon_and_onset": "along a", "lowest_plasmon_eV": 12.68, "interband_onset_eV": null, "reflectance_percent": {"450 nm": 47, "550 nm": 50, "633 nm": 54, "650 nm": 56}, "permittivity_at_633_nm": {"ε1": -1.6, "ε2": 18}, "interband_ε2": {"0.5 eV": 46, "0.75 eV": 35, "1 eV": 32, "1.25 eV": 31, "1.5 eV": 30, "2 eV": 18, "3 eV": 13, "5 eV": 7.7}, "plasmonic_quality_−ε1/ε2_at_633_nm": 0.09, "colour_CIELAB": {"L*": 76, "a*": 1, "b*": 3, "C*": 4}, "sunlight_absorbed_by_an_opaque_piece_percent": 44, "daylight_through_a_10_nm_film_percent": 27, "width_of_hyperbolic_range_eV": 0.0, "absorption_of_a_small_sphere_in_water_um2_per_um3": {"400 to 700 nm": 16, "700 to 1350 nm": 4.5}, "mean_interband_ε2_from_800_to_2500_nm": 33}, "structure": {"cell": {"a": 4.148, "b": 10.144, "c": 13.656}, "sites": [["Y", "4c", 0, 0.0164, 0.25], ["Y", "8f", 0, 0.3002, 0.1037], ["Ir", "4c", 0, 0.734, 0.25], ["Ir", "8f", 0, 0.4094, 0.5903], ["Zn", "4a", 0, 0, 0]], "relaxed_in": "r²SCAN", "starting_structure": "a calculated one from the Alexandria database"}, "ground_state": {"method": "r²SCAN", "program": "dft", "energy_above_hull_meV_per_atom": 12, "magnetic_order": "none"}, "notes_on_the_results": {"notes": ["The free electrons' plasma energy is 2.85 eV (3.3 along a, 2.3 along b and 2.9 along c). The plasmon is given for light polarised along a, where the crystal conducts best. That polarisation's ε₁ first rises through zero at 2.72 eV, but with an ε₂ of 11 that is too damped to count as a plasmon. The lowest zero that is sharp, or has little loss, is the plasmon at 12.68 eV.", "For light polarised along a, the ε₂ of the transitions between bands is already over 1 at 0.3 eV, the lowest energy that is looked at, so no onset is given. A clear window, in which it stays under 1 just above the plasmon, is looked for only where the plasmon lies under 5 eV.", "At 633 nm, by axis, ε is −4.0 + 15i along a, 0.32 + 17i along b and −1.2 + 23i along c. Depending on the polarisation, it reflects 55% along a, 51% along b and 57% along c, a contrast of 6 points.", "The absorption of a small sphere of it in water has no strong, clear peak between 0.5 and 5 eV, but rises to 64 μm² per μm³ by 5 eV. The sphere's plasmon needs ε₁ near −3.5 and a small ε₂.", "From 1.94 eV to 3.92 eV, ε₁ is negative for one polarisation and positive for another, and that is the widest of several such stretches. But to count as hyperbolic it has to be larger in size than ε₂ in both, and no such range is 0.05 eV wide. Within that stretch it comes nearest at 2.44 eV, where ε is −2.4 + 13i along a, 4.5 + 15i along b and 0.09 + 18i along c."]}, "run_times": {"this_property": ["r²SCAN single point with independent-particle optics (14 atoms, 288 k-points, 144-point k-mesh for the optics, 241 bands, k·p interpolation between the k-points): 78 s on 16 vCPUs (AMD EPYC)."]}}